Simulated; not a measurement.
{"formula": "BaRuGe2", "space_group": "P2_1/m", "property": "Bader charges", "method": {"name": "r²SCAN, with Bader's analysis of the density", "program": "our DFT code", "known_error": "In our tests on over 100 crystals, our DFT code's and VASP's mean charges of an element differed by 0.01 e in the median, and by about 0.3 e at most, in perchlorates, where our DFT code's match a calculation with all the electrons."}, "notes": ["Sites are numbered by element in the order of the structure's list, and are given only where an element's atoms differ by 0.05 e or more.", "A Bader charge is not an oxidation state: in a salt it's usually smaller, and in an alloy it also counts how the atoms share the space.", "Our own script averages the atoms' charges, and gives any maximum of the density on a bond between two like atoms of a non-metal or metalloid to those atoms.", "Electrons between the atoms, as in an electride, count as an atom's unless the density has a maximum there."], "values": {"mean_charges_e": {"Ba": 1.2, "Ru": -0.55, "Ge": -0.33}, "charges_of_unlike_sites_e": {"Ge1": -0.6, "Ge2": -0.05}, "mean_basin_volumes_Å3": {"Ba": 25.2, "Ru": 20.8, "Ge": 22.1}}, "structure": {"cell": {"a": 4.819, "b": 4.451, "c": 8.677, "beta": 104.3}, "sites": [["Ba", "2e", 0.0957, 0.25, 0.1971], ["Ru", "2e", 0.3722, 0.25, 0.6057], ["Ge", "2e", 0.4514, 0.25, 0.8977], ["Ge", "2e", 0.8094, 0.25, 0.502]], "relaxed_in": "r²SCAN", "starting_structure": "a calculated one from the Alexandria database"}, "ground_state": {"method": "r²SCAN", "program": "our DFT code", "energy_above_hull_meV_per_atom": 115, "magnetic_order": "none"}, "run_times": {"this_property": ["Our DFT code, r²SCAN single point with Bader charges (8 atoms, 480 k-points): 13 s on 16 vCPUs (AMD EPYC)."]}}